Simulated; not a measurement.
{"formula": "NaBaBi", "space_group": "P-62m", "property": "infrared spectrum", "method": {"name": "r²SCAN+rVV10, from the harmonic vibrations at Γ and the Born charges, with the response to a field in r²SCAN", "program": "dft", "known_error": "In our tests of r²SCAN on 200 measured infrared and Raman lines of 41 crystals, half of the frequencies were within 1.6% and nine in ten within 7%, soft ones worst, but no intensity was compared with a measurement."}, "notes": ["By symmetry, the optical modes are 2A1′ + 2E″, seen in Raman spectra alone; 3A2″, seen in infrared spectra alone; 6E′, seen in both Raman and infrared spectra; and A1″ + 2A2′, seen in neither.", "Only a few kinds of bond are examined in naming a mode's motion, so it may also stretch others.", "The lines are at their harmonic, transverse frequencies. Stability away from Γ wasn't calculated. Intensities are areas, averaged over directions and for a mole of the formula as it's written. A relative one has the largest as 100, and is null where symmetry forbids the line. Brackets give the direction of the field that is absorbed. Only the main shares of the kinetic energy are given.", "The remaining notes are on the crystal's structure and ground state.", "The ground state's two gaps alone don't show whether spin–orbit coupling has inverted the bands.", "Without spin–orbit coupling, the gap in r²SCAN+rVV10 of a compound of Pb, Bi or Po can be far wider than the real one, as it is in PbTe and Bi₂Te₃.", "With spin–orbit coupling a gap in r²SCAN+rVV10 is usually too narrow, unless the bands are inverted, so it needn't be nearer the real one than the gap without."], "caution": "Some of these results are doubtful; see the notes after them.", "structure": {"cell": {"a": 8.6, "c": 5.125}, "sites": [["Na", "3f", 0.2404, 0, 0], ["Ba", "3g", 0.5811, 0, 0.5], ["Bi", "1b", 0, 0, 0.5], ["Bi", "2c", "1/3", "2/3", 0]], "relaxed_in": "r²SCAN+rVV10", "starting_structure": "a measured one from the Crystallography Open Database"}, "values": {"infrared_active_lines": 9, "strongest_line_cm-1": 78, "its_intensity_km_per_mol": 133, "total_intensity_km_per_mol": 395, "highest_polar_longitudinal_frequency_cm-1": 159, "lines": [{"frequency_cm-1": 56, "symmetry": "A2″ (∥ c)", "relative_intensity": 0, "raman_active": false, "kinetic_energy": "Bi 94%"}, {"frequency_cm-1": 59, "symmetry": "E′ (⊥ c)", "relative_intensity": 0, "raman_active": true, "kinetic_energy": "Bi 79%, Ba 20%"}, {"frequency_cm-1": 63, "symmetry": "A1′", "relative_intensity": null, "raman_active": true, "kinetic_energy": "Ba 97%"}, {"frequency_cm-1": 66, "symmetry": "A1″", "relative_intensity": null, "raman_active": false, "kinetic_energy": "Bi 100%"}, {"frequency_cm-1": 68, "symmetry": "E″", "relative_intensity": null, "raman_active": true, "kinetic_energy": "Ba 100%"}, {"frequency_cm-1": 70, "symmetry": "E′ (⊥ c)", "relative_intensity": 15, "raman_active": true, "kinetic_energy": "Bi 91%"}, {"frequency_cm-1": 78, "symmetry": "E′ (⊥ c)", "relative_intensity": 100, "raman_active": true, "kinetic_energy": "Ba 53%, Bi 47%"}, {"frequency_cm-1": 84, "symmetry": "E′ (⊥ c)", "relative_intensity": 0, "raman_active": true, "kinetic_energy": "Ba 76%, Bi 21%"}, {"frequency_cm-1": 86, "symmetry": "A2″ (∥ c)", "relative_intensity": 84, "raman_active": false, "kinetic_energy": "Ba 56%, Bi 43%"}, {"frequency_cm-1": 92, "symmetry": "A2′", "relative_intensity": null, "raman_active": false, "kinetic_energy": "Ba 73%, Na 27%"}, {"frequency_cm-1": 133, "symmetry": "E′ (⊥ c)", "relative_intensity": 78, "raman_active": true, "kinetic_energy": "Na 90%", "motion": "stretches Na–Bi"}, {"frequency_cm-1": 134, "symmetry": "A2′", "relative_intensity": null, "raman_active": false, "kinetic_energy": "Na 73%, Ba 27%", "motion": "stretches Na–Bi"}, {"frequency_cm-1": 143, "symmetry": "E″", "relative_intensity": null, "raman_active": true, "kinetic_energy": "Na 100%", "motion": "stretches Na–Bi"}, {"frequency_cm-1": 146, "symmetry": "E′ (⊥ c)", "relative_intensity": 2, "raman_active": true, "kinetic_energy": "Na 98%", "motion": "stretches Na–Bi"}, {"frequency_cm-1": 153, "symmetry": "A2″ (∥ c)", "relative_intensity": 18, "raman_active": false, "kinetic_energy": "Na 90%", "motion": "stretches Na–Bi"}, {"frequency_cm-1": 173, "symmetry": "A1′", "relative_intensity": null, "raman_active": true, "kinetic_energy": "Na 97%", "motion": "stretches Na–Bi"}]}, "ground_state": {"method": "r²SCAN+rVV10", "program": "dft", "energy_above_hull_meV_per_atom": 0, "magnetic_order": "none"}, "notes_on_the_results": {"notes": ["The second strongest line, at 86 cm⁻¹, is 84% as strong as the strongest, so a small error could make them change places.", "The Born charges, as means over directions and each element's atoms, are 1.00 for Na, 2.29 for Ba and −3.29 for Bi. A line's dipole needn't follow from the mean Born charges, since their principal values run from −3.89 to −2.48 for Bi.", "Spin–orbit coupling may invert the bands, and these values, which leave it out, could then be far off."]}, "run_times": {"this_property": ["r²SCAN+rVV10 finite-difference Γ-point phonons with their ground state (9 atoms, 96 k-points): 6 s on one H100 GPU.", "r²SCAN DFPT permittivity and Born charges with their ground state (9 atoms, 96 k-points, further k-points of its own for the field's response): 31 s on 16 vCPUs (AMD EPYC).", "Together these used 8.3 vCPU-minutes and 6 s of an H100."]}}